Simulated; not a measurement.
{"formula": "BaTiO3", "space_group": "R3m", "property": "a dopant's or impurity's charge states, levels and formation energy", "of": {"defect": "interstitial K"}, "series": ["Guests between the atoms in BaTiO3 (R3m)", "K between the atoms in different crystals"], "results": {"r²SCAN": {"method": {"name": "r²SCAN supercell at one k-point, searched from several starting structures in PBEsol, corrected for its size, and set against HSE06's band edges, with the energies of the states that are stable or nearly so from a larger supercell of 130 atoms", "program": "VASP 6.6.1 for the supercells and the alignment of the band edges, and our DFT code for the host's permittivities, gap in HSE06 and competing phases, with our own scripts for the search, the relaxations and the size correction", "known_error": "As it's run here, against 10 measured levels of interstitials (all in Si or Ge), this method was 0.08 eV off on average, or 7% of the gap (18% at worst), where guessing mid-gap is 27% off. Any that it didn't find in the gap (2) count as at its edge. That passed our mark. The tests of the method as it's run here weren't blind: the calculation, and our rules for which values count, were refined after results on those cases had been seen, though nothing was fitted to them. Formation energies were checked only for 8 interstitial 3d metals in Si, and were 0.43 eV (16%) from measured ones on average, and mostly too low.", "formation_energies": "They are VASP's, all lowered by 0.40 eV, which is our DFT code's difference from it on single points at a charge of +1, each with its own elements. That is because VASP's PAW files here are lighter. The codes' difference can change with the guest's valence and bonds, so at another charge most of that shift may not apply."}, "values": {"host_band_gap_in_HSE06_eV": 3.96, "stable_charges": [1], "further_charges_may_be_stable": true, "transition_levels": [], "formation_energy_with_fermi_level_at_valence_band_top_eV": {"+1": 3.08}, "formation_energy_with_fermi_level_in_mid_gap_eV": 5.05, "growth_for_these_energies": {"favours_the_defect": "most", "chemical_potentials_from_elements_at_0_K_eV": {"K": 0.0}, "in_equilibrium_with": ["elemental K"]}}, "bader_charges": {"method": "Bader's partition of r²SCAN's density in our DFT code, on VASP's structures and spins, in units of e. They are usually much smaller than formal charges.", "by_the_cell's_charge": {"+1": {"guest": 0.7, "nearest_neighbours": [{"element": "Ba", "count": 2, "mean_charge": 1.53, "in_the_perfect_crystal": 1.58}, {"element": "O", "count": 4, "mean_charge": -1.26, "in_the_perfect_crystal": -1.29}]}}}, "second_code": {"method": "Our DFT code repeated the stable states in r²SCAN as single points on VASP's structures and spins, with its own PAW files and its own energies of the elements. It then searched each for a lower electronic state, with the spin free and the atoms held. The structures, the band edges, any change in a larger supercell and any hydrogen-like estimate are taken from the first calculation, so those aren't checked. For a localised carrier only the closed shell at its structure was repeated, since its energy is taken from that.", "formation_energy_from_the_elements_in_mid_gap": {"VASP_eV": 5.45, "dft_eV": 5.05, "difference_as_percent": -7.3}, "search_by_charge": {"+1": "It found no state more than 0.05 eV lower."}}}, "HSE06": {"method": {"name": "HSE06 supercell at one k-point, with the atoms relaxed from where r²SCAN left them after a search in PBEsol, and corrected for its size, with r²SCAN's changes of energy in a larger supercell of 130 atoms", "program": "Our DFT code, after the semilocal runs in VASP 6.6.1, with our own scripts for the search, the relaxations and the size correction", "known_error": "As it's run here, against 9 measured levels of interstitials (all in Si or Ge), this method was 0.13 eV off on average, or 12% of the gap (28% at worst), where guessing mid-gap is 26% off. Any that it didn't find in the gap (2) count as at its edge. That missed our pass mark, since it lacked over a fifth of the levels. It gave no value for 1 more. The tests of the method as it's run here weren't blind: the calculation, and our rules for which values count, were refined after results on those cases had been seen, though nothing was fitted to them."}, "values": {"host_band_gap_eV": 4.16, "stable_charges": null, "transition_levels": [{"charges": "+1/0", "above_valence_band_eV": null, "below_conduction_band_eV": null}]}}, "DD-RSH-CAM": {"method": {"name": "DD-RSH-CAM supercell at one k-point, with the atoms relaxed from where r²SCAN left them after a search in PBEsol, and corrected for its size, with r²SCAN's changes of energy in a larger supercell of 130 atoms", "program": "Our DFT code, after the semilocal runs in VASP 6.6.1, with our own scripts for the search, the relaxations and the size correction", "known_error": "As it's run here, against 9 measured levels of interstitials (all in Si or Ge), this method was 0.23 eV off on average, or 20% of the gap (54% at worst), and mostly too high, where guessing mid-gap is 26% off. Any that it didn't find in the gap (2) count as at its edge. That missed our pass mark, since it lacked over a fifth of the levels. It gave no value for 1 more. The tests of the method as it's run here weren't blind: the calculation, and our rules for which values count, were refined after results on those cases had been seen, though nothing was fitted to them."}, "values": {"host_band_gap_eV": 5.19, "stable_charges": null, "transition_levels": [{"charges": "+1/0", "above_valence_band_eV": null, "below_conduction_band_eV": null}]}}}, "agreement": "This defect has settled charges or levels only in r²SCAN, so no other functional confirms them.", "formation_energy_from_the_elements_in_mid_gap": {"about": "The guest comes from its element at 0 K, and any atom that it replaces returns to its own, so no compound limits their chemical potentials. The Fermi level is in the middle of HSE06's gap, and each method has its own lowest charge there. The elements have r²SCAN's structures and magnetic orders in each method, but for weak moments and moves worth under 0.05 eV, and any change that r²SCAN found in a larger supercell is added in each. Unless it's noted otherwise, the r²SCAN and rev-vdW-DF2 values are VASP's, shifted by our DFT code's difference from it on single points in r²SCAN. The HSE06 value comes from the same code and supercells as its levels, with no dispersion forces. The rev-vdW-DF2 value comes from single points in VASP on r²SCAN's structures and spins, at each charge within 0.5 eV of the lowest in r²SCAN. HSE06's and rev-vdW-DF2's formation energies haven't been checked against measurements. The shift of VASP's values is 0.40 eV downwards.", "r²SCAN": {"program": "VASP, shifted towards our DFT code", "charge": 1, "energy_eV": 5.05}, "HSE06": {"program": "our DFT code", "charge": 1, "energy_eV": 5.14, "by_charge_with_fermi_level_at_valence_band_top_eV": {"+1": 3.06}}, "rev-vdW-DF2": {"program": "VASP, shifted towards our DFT code", "charge": 1, "energy_eV": 4.85}, "agreement": {"on_the_sign": "they agree", "spread_eV": 0.29, "spread_as_percent_of_the_mean_size": 6}}, "explaining_quantities": {"about": "These are for the first supercell, and the charges that came out stable, except those whose energy is only an estimate. Each functional relaxes from the last one's structure, and stops once it's predicted to gain under 8 meV more (16 in r²SCAN, after its first step), so distances may be a few hundredths of an Å off its own minimum, or still the last one's. One k-point can split bonds that should be equal, by as much as 6% for a soft centre in a narrow gap, and so a splitting of that size doesn't show a real distortion. A guest's move off its site may be false too. Orbitals are Kohn–Sham ones at the supercell's one k-point, which misses the band edges, and count from that functional's own valence-band top with no correction for the cell's charge, so they aren't transition levels. The nearest atoms needn't all be bonded.", "host_band_edges_on_r²SCAN's_structure_with_the_mean_potentials_aligned": {"r²SCAN": {"valence_band_top_eV": 0.0, "conduction_band_bottom_eV": 2.83}, "HSE06": {"valence_band_top_eV": -0.73, "conduction_band_bottom_eV": 3.23}}, "host_static_permittivity_in_r²SCAN_principal_values": [23.8, 46.5, 46.5], "r²SCAN": {"moments_and_shares": "within VASP's atomic spheres", "by_charge": {"+1": {"nearest_atoms_Å": {"O": [2.19, 2.19, 2.38, 2.39], "Ba": [2.61, 2.63], "Ti": [2.7]}, "largest_move_of_a_host_atom_Å": 0.59, "the_cell's_moment_μB": 0, "highest_filled_orbital": {"eV": -0.08, "percent_on_the_guest": 3}, "lowest_empty_orbital": {"eV": 2.85, "percent_on_the_guest": 1}}, "0": {"is_settled": false, "nearest_atoms_Å": {"O": [2.2, 2.21, 2.34, 2.35], "Ba": [2.58, 2.65], "Ti": [2.73]}, "largest_move_of_a_host_atom_Å": 0.64, "percent_of_the_trapped_carrier_on_the_guest": 2}}}, "HSE06": {"moments_and_shares": "Hirshfeld's and Voronoi's, in our DFT code", "by_charge": {"+1": {"is_settled": false, "nearest_atoms_Å": {"O": [2.22, 2.22, 2.39, 2.4], "Ba": [2.62, 2.66], "Ti": [2.75]}, "largest_move_of_a_host_atom_Å": 0.6, "the_cell's_moment_μB": 0, "highest_filled_orbital": {"eV": -0.09, "percent_on_the_guest": 1}, "lowest_empty_orbital": {"eV": 4.29, "percent_on_the_guest": 1}}, "0": {"is_settled": false, "nearest_atoms_Å": {"O": [2.23, 2.23, 2.35, 2.36], "Ba": [2.59, 2.68], "Ti": [2.74]}, "largest_move_of_a_host_atom_Å": 0.69, "the_cell's_moment_μB": 1, "moment_on_the_guest_μB": 0.03, "highest_filled_orbital": {"eV": 2.57, "percent_on_the_guest": 2}, "lowest_empty_orbital": {"eV": 4.32, "percent_on_the_guest": 0}}}}, "DD-RSH-CAM": {"moments_and_shares": "Hirshfeld's and Voronoi's, in our DFT code", "by_charge": {"+1": {"is_settled": false, "nearest_atoms_Å": {"O": [2.21, 2.22, 2.4, 2.41], "Ba": [2.62, 2.66], "Ti": [2.76]}, "largest_move_of_a_host_atom_Å": 0.6, "the_cell's_moment_μB": 0, "highest_filled_orbital": {"eV": -0.08, "percent_on_the_guest": 0}, "lowest_empty_orbital": {"eV": 5.33, "percent_on_the_guest": 1}}, "0": {"is_settled": false, "nearest_atoms_Å": {"O": [2.23, 2.23, 2.35, 2.36], "Ba": [2.59, 2.68], "Ti": [2.75]}, "largest_move_of_a_host_atom_Å": 0.67, "the_cell's_moment_μB": 1, "moment_on_the_guest_μB": 0.03, "highest_filled_orbital": {"eV": 1.98, "percent_on_the_guest": 2}, "lowest_empty_orbital": {"eV": 5.36, "percent_on_the_guest": 0}}}}}, "structure": {"host": {"relaxed_in": "r²SCAN", "relaxed_by": "our DFT code", "cell": {"a": 5.68, "c": 6.994}, "sites": [["Ba", "3a", 0, 0, 0], ["Ti", "3a", 0, 0, 0.4865], ["O", "9b", 0.1634, 0.8366, 0.3496]], "starting_structure": "a measured one from the Crystallography Open Database"}, "defect_in_r²SCAN": {"supercell_vectors_Å": [[-5.68, 6.558, -4.663], [2.84, 8.198, 4.663], [5.68, 6.558, -4.663]], "the_16_nearest_atoms_from_the_guest_by_charge_Å": {"+1": [["O", 0.27, 1.99, -0.86], ["O", -1.59, -1.24, -0.86], ["O", 1.6, 0.68, 1.62], ["O", 0.18, -1.76, 1.61], ["Ba", 2.06, -1.24, -1.01], ["Ba", -1.58, 0.87, 1.92], ["Ti", -1.42, 0.76, -2.17], ["O", 0.12, -0.1, -2.84], ["Ti", 1.65, 2.45, 0.24], ["Ti", -1.32, -2.68, 0.23], ["O", -2.62, 1.47, -0.71], ["Ti", 1.59, -0.94, 2.56], ["O", 3.0, 1.53, -0.73], ["O", 0.14, -3.4, -0.74], ["O", 0.13, 3.18, 1.63], ["O", -2.72, -1.74, 1.63]], "0, not settled": [["O", 0.13, 2.0, -0.92], ["O", -1.66, -1.14, -0.91], ["O", 1.53, 0.75, 1.6], ["O", 0.09, -1.73, 1.59], ["Ba", 1.99, -1.2, -1.12], ["Ba", -1.68, 0.93, 1.83], ["Ti", -1.45, 0.78, -2.17], ["Ti", 1.54, 2.51, 0.18], ["O", 0.05, -0.07, -2.97], ["Ti", -1.4, -2.61, 0.2], ["Ti", 1.53, -0.87, 2.55], ["O", -2.76, 1.56, -0.78], ["O", 2.87, 1.59, -0.79], ["O", 0.04, -3.33, -0.8], ["O", 0.03, 3.23, 1.57], ["O", -2.82, -1.68, 1.57]]}}}, "notes": {"on all the methods": ["Charges from +1 to −1 were calculated, in a supercell of 60 atoms whose images lie 9.8 Å apart. There, at one mean-value k-point, away from Γ, VASP relaxed 25 defect structures with PBEsol, and then, with r²SCAN, the best at each charge that the defect held. A relaxation stops, often at its first step in the second functional, once it is predicted to gain under 4 meV more in the first or 8 meV in the second (16 after its first step), and that gain is counted. One that runs out of steps may have up to 50 meV left. The size correction (after Kumagai and Oba) uses a static permittivity of 24 to 47 by axis. Of the structures in PBEsol, 12 began from random places, at a charge of +1. Where PBEsol left other forms near the best there, the lowest few were relaxed in r²SCAN too. That stage found no clearly lower state that is counted. Since the first supercell's size can decide between close structures, one more of them, at a charge of +1, was relaxed in r²SCAN in a larger one too. No clearly lower state came of that.", "Only its likeliest places and some random ones were calculated, so a lower one may have been missed.", "A guest that takes a host atom's site, and leaves that atom between the others, can count as this defect too, but the search often misses such forms. The values aren't compared with those of the two as separate defects, which may cost less.", "Only the nearest neighbours are listed, so longer bonds may be left out.", "Every value leaves out spin–orbit coupling, which in r²SCAN hardly changes the host's gap.", "The host was relaxed with its symmetry kept. On a coarser k-mesh that both codes took, VASP's gap with the supercell's PAW files differs from our DFT code's in HSE06 by −0.079 eV (−2.0%), and in DD-RSH-CAM by −0.089 eV (−1.8%). The conduction-band bottom is set by our DFT code's gap, so depths below it from VASP's cells would change by as much against VASP's own.", "DD-RSH-CAM's share of exact exchange comes from the electronic permittivity in r²SCAN, and wasn't made self-consistent. Fitted to the screening in the random-phase approximation on r²SCAN's bands, its inverse range is 1.46 Å⁻¹.", "The search can still miss a lower structure. In 91 settled defects of a random sample, twelve further random starting structures at each charge that they held lowered the least energy at some Fermi level by over 0.1 eV in 11, in r²SCAN's first supercell. The median of those falls was 0.4 eV (17% of the gap), and the largest 1.9 eV. Counting unstable charges too, 27 of 424 states fell by over 0.1 eV. This record's values include no such further random structures.", "To scale any error here, 0.1 eV is 2.5% of this crystal's gap in HSE06. The tests and other runs of ours that the methods' notes cite mostly used earlier builds of the programs."], "on r²SCAN": ["Aligned by the mean electrostatic potential, HSE06's valence-band top lies 0.73 eV below r²SCAN's, and its conduction-band bottom 0.41 eV above r²SCAN's, whose gap is 2.83 eV with the supercell's settings. Unless it is said below, a deep level stays put while those edges move, so its depth changes by that edge's shift.", "With r²SCAN, VASP also relaxed the states that are stable or nearly so in a larger supercell, of 130 atoms whose images lie 12.7 Å apart, and corrected them likewise. That changed their energies by −0.14 eV at +1 and −0.23 eV at 0 with the electron trapped. The results include those changes, while the structures are the first cell's. Any other charge takes the change of the nearest one that was repeated without a trapped carrier. Counting from the valence-band top, the first cell alone gave (+1/0) at 3.67 eV. Not all of that is settled. A still larger cell might move the formation energy by up to as much again, either way.", "It isn't known whether the defect can turn negative.", "At a charge of +1, it has 4 O at 2.19 to 2.39 Å and 2 Ba at 2.62 Å. At a charge of 0 the defect has the localised electron. 60% of its orbital is on one Ti, with 18% in all on two more Ti nearby. The first Ti's 6 bonds to O, of 1.81 to 2.47 Å, change by between −0.12 and +0.12 Å.", "The following capture's numbers are only for information, and aren't settled, since the energy of one of its two charges isn't. At a charge of 0 the defect can capture a hole from the valence-band top, which frees 3.58 eV. The atoms then move, by 1.9 amu^½ Å in mass-weighted distance, and give 0.75 eV to phonons, so the emission peaks at 2.83 eV. That relaxation includes its change of +0.16 eV from the first supercell to the larger one in r²SCAN. Of the first supercell's 0.59 eV, 0.19 eV is the correction for the cell's size, mostly for the ions' polarisation beyond it. The motion and its forces are only those within the cell. By the forces that set off that motion, the phonons' mean energy is 67 meV, and so the Huang–Rhys factor is 11. That makes the band 0.53 eV wide at half its height in the cold, and 0.57 eV at 300 K. The two states' parabolas cross 2.7 eV up, which is the classical barrier to capture without light. Any error in HSE06's gap passes into these energies.", "An electron traps itself beside it by 0.38 eV, and in the perfect crystal by 0.26 eV, so the defect hardly binds it, and the energy and levels at a charge of 0 aren't counted.", "These numbers aren't settled, and are only for information. With the Fermi level at the valence-band top, the formation energy came out at 6.65 eV at a charge of 0. A localised carrier's energy is from an orbital of the distorted cell without it, and moves with its band edge from r²SCAN to HSE06. Counted from the valence-band top, the runs put the level (+1/0) at 3.58 eV.", "In such a compound of Ti, HSE06's gap may be too wide as well as too narrow, and the levels' depths err with it. The edges' error also passes into the formation energies of charged states, and of those with a shallow or localised carrier.", "The chemical potentials rest on energies at 0 K in r²SCAN, by our DFT code, of the elements, the host and any competing phases, each relaxed within its symmetry and searched for lower magnetic states in small cells. Those phases were picked from lists of known and predicted crystals by earlier calculations and learned potentials' estimates, so one may have been missed. Unmeasured cells that seem to be only the host with a little of the guest weren't counted."], "on HSE06": ["Our DFT code then relaxed the perfect cell and two of the defect's structures in HSE06, on the same lattice. The perfect cell's atoms moved by up to 0.04 Å, which gained 0.23 eV, and the defect's structures were given the same moves beforehand. The valence-band top and the gap of 4.16 eV are HSE06's by our DFT code for the crystal's own cell, whose atoms were relaxed likewise, but on a k-mesh and with its symmetry kept. That widened the gap by 0.20 eV.", "The study in r²SCAN has these doubts. An electron traps itself beside it by 0.38 eV, and in the perfect crystal by 0.26 eV, so the defect hardly binds it, and the energy and levels at a charge of 0 aren't counted. The hybrid started only from its structures, so a level beside a charge of 0 isn't settled here either.", "At each structure's end our DFT code searched for a lower electronic state, with the net spin free. The atoms were held in that search, so it can miss a state that is lower only once they have moved. For the states that count it found none more than 0.03 eV lower.", "With r²SCAN, VASP also relaxed the states that are stable or nearly so in a larger supercell, of 130 atoms whose images lie 12.7 Å apart, and corrected them likewise. That changed their energies by −0.14 eV at +1 and −0.23 eV at 0. HSE06 wasn't run in that cell, and its energies at those charges are given the same changes. Any other charge takes the change of the nearest one that was repeated without a trapped carrier. Where its own electron is spread and not trapped, that state takes the change of the one without it.", "As the Fermi level rises through the gap, the defect's charge seems to go from +1 to 0. (+1/0) isn't settled, and came out 3.54 eV above the valence-band top and 0.62 eV below the conduction-band bottom. No negative state was found to be stable in the gap (but no starting structure put a second electron into the first one's distortion).", "Counting from the valence-band top, the study from r²SCAN's energies, in HSE06's gap of 3.96 eV on r²SCAN's structure, has (+1/0) at 3.58 eV. That study's energy at a charge of 0 isn't plain r²SCAN's, whose self-interaction tends to spread a carrier. The trapped electron's energy is taken from its orbital, as calculated in the same structure without that carrier. Not all of that study's levels are settled.", "At a charge of +1, it has 4 O at 2.22 to 2.40 Å and 2 Ba at 2.62 to 2.66 Å. At a charge of 0, with one unpaired electron and 77% of the atoms' spin on one Ti, it has 4 O at 2.23 to 2.36 Å and 2 Ba at 2.59 to 2.68 Å.", "The defect's own relaxation in HSE06 gained 0.09 eV at +1 and 0.20 eV at 0. With self-interaction taken out, the study in r²SCAN traps an electron 0.38 eV from the conduction-band bottom, at a charge of 0. Methods can differ by half an eV or more on such a carrier, even on one structure.", "The following capture's numbers are only for information, and aren't settled, since its level isn't. At a charge of 0 the defect can capture a hole from the valence-band top, which frees 3.54 eV. The atoms then move, by 2.6 amu^½ Å in mass-weighted distance, and give 1.06 eV to phonons, so the emission peaks at 2.48 eV. Of that relaxation, 0.22 eV is the correction for the cell's size, mostly for the ions' polarisation beyond it. The motion and its forces are only those within the cell. By the forces that set off that motion, the phonons' mean energy is 74 meV, and so the Huang–Rhys factor is 14. That makes the band 0.66 eV wide at half its height in the cold, and 0.70 eV at 300 K. The two states' parabolas cross 1.4 eV up, which is the classical barrier to capture without light. Any error in HSE06's gap passes into these energies.", "In such a compound of Ti, HSE06's gap may be too wide as well as too narrow, and the levels' depths err with it."], "on DD-RSH-CAM": ["Our DFT code then relaxed the perfect cell and two of the defect's structures in DD-RSH-CAM, on the same lattice. The perfect cell's atoms moved by up to 0.04 Å, which gained 0.33 eV, and the defect's structures were given the same moves beforehand. The valence-band top and the gap of 5.19 eV are DD-RSH-CAM's by our DFT code for the crystal's own cell, whose atoms were relaxed likewise, but on a k-mesh and with its symmetry kept. That widened the gap by 0.26 eV. DD-RSH-CAM's share of exact exchange falls from 100% at short range to 19% at long range, which is the inverse of the crystal's electronic permittivity, and is half way between at 0.3 Å. Where a band edge is made of d levels whose shell isn't full, DD-RSH-CAM's gap can be far too wide: by 1 to 3 eV in the monoxides from MnO to NiO (Liu et al., 2020, J. Phys.: Condens. Matter 32, 015502). In our tests it is 0.7 eV too wide in TiO₂, whose shell is empty, and in LiCoO₂, whose cobalt has no moment, it is 6.5 eV where HSE06 gives 4.2.", "The study in r²SCAN has these doubts. An electron traps itself beside it by 0.38 eV, and in the perfect crystal by 0.26 eV, so the defect hardly binds it, and the energy and levels at a charge of 0 aren't counted. The hybrid started only from its structures, so a level beside a charge of 0 isn't settled here either.", "At each structure's end our DFT code searched for a lower electronic state, with the net spin free. The atoms were held in that search, so it can miss a state that is lower only once they have moved. For the states that count it found none more than 0.03 eV lower.", "With r²SCAN, VASP also relaxed the states that are stable or nearly so in a larger supercell, of 130 atoms whose images lie 12.7 Å apart, and corrected them likewise. That changed their energies by −0.14 eV at +1 and −0.23 eV at 0. DD-RSH-CAM wasn't run in that cell, and its energies at those charges are given the same changes. Any other charge takes the change of the nearest one that was repeated without a trapped carrier. Where its own electron is spread and not trapped, that state takes the change of the one without it.", "As the Fermi level rises through the gap, the defect's charge seems to go from +1 to 0. (+1/0) isn't settled, and came out 3.90 eV above the valence-band top and 1.29 eV below the conduction-band bottom. No negative state was found to be stable in the gap (but no starting structure put a second electron into the first one's distortion).", "Counting from the valence-band top, the study from r²SCAN's energies, in HSE06's gap of 4.0 eV, has (+1/0) at 3.58 eV. That puts (+1/0) 0.38 eV below HSE06's conduction-band bottom. That study's energy at a charge of 0 isn't plain r²SCAN's, whose self-interaction tends to spread a carrier. The trapped electron's energy is taken from its orbital, as calculated in the same structure without that carrier. Not all of that study's levels are settled.", "At a charge of +1, it has 4 O at 2.21 to 2.41 Å and 2 Ba at 2.62 to 2.66 Å. At a charge of 0, with one unpaired electron and 83% of the atoms' spin on one Ti, it has 4 O at 2.23 to 2.36 Å and 2 Ba at 2.59 to 2.68 Å.", "The defect's own relaxation in DD-RSH-CAM gained 0.13 eV at +1 and 0.36 eV at 0. With self-interaction taken out, the study in r²SCAN traps an electron 0.38 eV from the conduction-band bottom, at a charge of 0. Methods can differ by half an eV or more on such a carrier, even on one structure.", "The following capture's numbers are only for information, and aren't settled, since its level isn't. At a charge of 0 the defect can capture a hole from the valence-band top, which frees 3.90 eV. The atoms then move, by 2.7 amu^½ Å in mass-weighted distance, and give 1.32 eV to phonons, so the emission peaks at 2.58 eV. Of that relaxation, 0.25 eV is the correction for the cell's size, mostly for the ions' polarisation beyond it. The motion and its forces are only those within the cell. By the forces that set off that motion, the phonons' mean energy is 76 meV, and so the Huang–Rhys factor is 17. That makes the band 0.74 eV wide at half its height in the cold, and 0.78 eV at 300 K. The two states' parabolas cross 1.3 eV up, which is the classical barrier to capture without light. Any error in DD-RSH-CAM's gap passes into these energies."]}, "run_times": ["HSE06 single point, with a search for lower states, in our DFT code (60 atoms): 247 s on 8 vCPUs (AMD EPYC).", "HSE06 relaxation, with a search for lower states, in our DFT code (60 atoms): 240 s on 8 vCPUs (AMD EPYC).", "HSE06 band edges of the host in our DFT code (5 atoms): 7 s on 16 vCPUs (AMD EPYC).", "HSE06 relaxation of the host's own cell in our DFT code (5 atoms): 13 s on 8 vCPUs (AMD EPYC).", "HSE06 band edges of the host in our DFT code (5 atoms): 16 s on 8 vCPUs (Intel Xeon).", "HSE06 relaxation, with a search for lower states, in our DFT code, 2 runs (61 atoms): 22 to 45 s each on one H200.", "DD-RSH-CAM single point, with a search for lower states, in our DFT code (60 atoms): 341 s on 8 vCPUs (AMD EPYC).", "DD-RSH-CAM relaxation, with a search for lower states, in our DFT code (60 atoms): 403 s on 8 vCPUs (AMD EPYC).", "DD-RSH-CAM band edges of the host in our DFT code (5 atoms): 13 s on 16 vCPUs (AMD EPYC).", "DD-RSH-CAM relaxation of the host's own cell in our DFT code (5 atoms): 23 s on 8 vCPUs (AMD EPYC).", "DD-RSH-CAM band edges of the host in our DFT code (5 atoms): 83 s on 8 vCPUs (Intel Xeon).", "DD-RSH-CAM relaxation, with a search for lower states, in our DFT code, 2 runs (61 atoms): 35 to 67 s each on one H200.", "HSE06 single point, with a search for lower states, in our DFT code (61 atoms): 10 s on one H200.", "DD-RSH-CAM single point, with a search for lower states, in our DFT code (61 atoms): 14 s on one H200.", "HSE06 single point of a reference in our DFT code (1 atoms): 16 s on 8 vCPUs (AMD EPYC).", "r²SCAN single point, with a search for lower states, in our DFT code, 3 runs (60 to 61 atoms): 25 to 29 s each on 8 vCPUs (AMD EPYC).", "r²SCAN single point of a reference in our DFT code (1 atoms): 4 s on 8 vCPUs (AMD EPYC)."]}